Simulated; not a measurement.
{"molecule": "CuCp(CNMe)", "what": "How (cyclopentadienyl)(methyl isocyanide)copper ionises, takes up an electron and breaks into ions, in the gas", "formula": "C7H8CuN", "ligands": {"Cp": "cyclopentadienyl", "CNMe": "methyl isocyanide"}, "about": "Each species is calculated as one molecule in vacuum, in its lowest form found. Molecules are chosen to fill series, and some have never been made.", "series": ["The ions of MCp(CNMe), in the gas", "The ions of Cu(CNMe)X, in the gas", "The ions of CuCpL (L neutral), in the gas", "Ions by the loss of Cp from MCp(CNMe), in the gas", "Ions by the loss of X from Cu(CNMe)X, in the gas", "Ions by the loss of Cp from CuCpL (L neutral), in the gas", "Ions by the loss of CNMe from MCp(CNMe), in the gas", "Ions by the loss of CNMe from Cu(CNMe)X, in the gas", "Ions by the loss of L from CuCpL (L neutral), in the gas"], "method": {"program": "PySCF 2.15.1, with density fitting. Our own code converges most of its orbitals, by direct minimisation, moves the atoms, and does some of its sums in a faster order.", "structures": "Relaxed in ωB97X-D3(BJ) and def2-TZVP (def2-SVP on C and H past 12 atoms), with core potentials beyond Kr, and with diffuse s and p functions for an anion. Differences of its forces gave the harmonic vibrations. Hirshfeld's charges and spins rest on spherical, spin-restricted Hartree–Fock atoms in their ground configurations, with fractional fillings.", "search": "A neutral's shapes, conformers and spins were searched with the learned potential OrbMol-v2, and then with DFT. Each ion was relaxed in its likely spins, first in def2-SVP, from the neutral's structure, from forms that the potential proposed and, with up to 8 atoms, from stretched and bent ones. It's the lowest form that any start reached, even if its bonds changed. Other isomers weren't searched for, and may lie lower.", "energies": "Differences of single points on those structures, with all electrons and scalar relativity (X2C), in x2c-TZVPPall with diffuse s, p and d functions (on H, x2c-TZVPall with a diffuse s). Each electronic state is the lowest found in ωB97X-D3(BJ), and the other methods start from it. Open shells are unrestricted, and so is a singlet where that was found to lower it. The main method is ωB97M-V, whose VV10 term is added after convergence, and B2GP-PLYP is a double hybrid. Each species has the spin that is lowest in ωB97M-V, unless all three other functionals put another lower. PBE0, and r²SCAN more so, tend to spread a hole or an extra electron too widely, which makes such ions too stable. An anion counts only if it holds its electron, in ωB97M-V and at its own structure, since the energy of one that doesn't depends on the basis.", "shared_terms": "Every method's value includes the same spin–orbit shift, from two-component X2C with Boettger's screening, in a split-valence basis, with 30% exact and 70% non-collinear Slater exchange, whose spin part is scaled where a transition metal's spin would otherwise change. In tests that scaling itself lowered a state by up to 0.14 eV (2% of an ionisation energy), and which states had it isn't recorded. The shift can also miss much of a degenerate level's lowering, which matters most in small radicals of heavy metals. Adiabatic values and thresholds are for 0 K, with the same unscaled zero-point energies. Vertical ones have none. An affinity is positive where the anion lies below the neutral.", "neutrals_whose_search_was_refined_in_PBE0-D3(BJ)_in_dft": ["CuCp(CNMe)", "Cp", "CuCp", "CNMe"]}, "checks_against_measurements": ["On 24 measured vertical ionisation energies of transition metals' compounds (d⁰ and d¹⁰ halides and oxides, metallocenes and two carbonyls), ωB97M-V is off by a mean of 0.22 eV (2.3%), which passes the limit of 5% that was set beforehand, as do its trends. It had no case like this one, so this counts as unchecked.", "On 23 measured adiabatic ionisation energies of transition metals' compounds (small oxides, carbonyls, Cp compounds and three monofluorides), ωB97M-V is off by a mean of 0.22 eV (2.9%), which passes the limit of 5% that was set beforehand, as do its trends. It had no case like this one, so this counts as unchecked.", "On 36 measured adiabatic electron affinities of transition metals' compounds (mostly oxides and carbonyls, with only two halides), ωB97M-V is off by a mean of 0.20 eV (9.8%), which passes the limit of 12% that was set beforehand, as do its trends. It had no case like this one, so this counts as unchecked.", "On 14 measured vertical detachment energies (two thirds of them of metal halides' closed-shell anions), ωB97M-V is off by a mean of 0.13 eV (2.7%), but that is too few to judge. It gave no value for 1 more. Its mean signed error is -2.0%, and its largest is 0.22 eV. Its differences between related molecules are 17% off, and 5 of the 5 that are clearly not zero have the right sign. The other methods' mean errors are PBE0-D3(BJ) 11.1% on 14, r²SCAN-D4 15.0% on 14, B2GP-PLYP-D3(BJ) 5.4% on 14, CCSD(T) 1.2% on 14.", "On 16 measured thresholds of dissociative ionisation (of halomethanes, three hydrides and three carbonyls), ωB97M-V is off by a mean of 0.25 eV (2.1%), which passes the limit of 3% that was set beforehand, as do its trends. It had no case like this one, so this counts as unchecked.", "Vertical affinities and the other thresholds have no check of their own."], "check_of_the_search": "120 of these molecules, of up to 25 atoms, were drawn at random and calculated again from other starts, with twice the search. Of 63 main-group ones, 59 kept their ionisation energies and adiabatic affinity within 0.05 eV (about 0.5% of an ionisation energy), and in 1 a value changed by over 0.2 eV or only one search found the ion. Of 57 with a transition metal, 54 kept their ionisation energies and adiabatic affinity within 0.05 eV (about 0.5% of an ionisation energy), and in none a value changed by over 0.2 eV or only one search found the ion.", "check_in_a_second_code": "Psi4 1.11 repeated ωB97M-V's single points for 56 small molecules drawn at random, from its own first guess and with no search for the electronic state. Of 99 adiabatic ionisation energies and affinities, 88 agree within 0.02 eV (about 0.2% of an ionisation energy, or 1% of an affinity), and 9 differ by over 0.1 eV. In 8 of those Psi4's total energies are the higher, as they would be if it stopped in a higher state. The median difference is 0.3 meV. ", "doubts": ["Some of these results are doubtful; see the notes after them."], "ionisation": {"vertical_ionisation_energy": {"eV": {"ωB97M-V": 7.11, "PBE0-D3(BJ)": 7.05, "r²SCAN-D4": 7.04, "B2GP-PLYP-D3(BJ)": 7.19}, "agreement": "They agree on its sign, and span 0.15 eV (2% of ωB97M-V's).", "of_which_eV": {"spin–orbit": -0.02}}, "adiabatic_ionisation_energy": {"eV": {"ωB97M-V": 6.92, "PBE0-D3(BJ)": 6.93, "r²SCAN-D4": 6.97, "B2GP-PLYP-D3(BJ)": 7.1}, "agreement": "They agree on its sign, and span 0.18 eV (3% of ωB97M-V's).", "of_which_eV": {"zero-point": -0.08, "spin–orbit": 0.0}}, "the_ion's_relaxation_from_the_neutral's_structure_in_ωB97M-V_eV": -0.12, "the_orbital_that_is_emptied_in_ωB97M-V": {"percent_on": {"C 2p": 79, "Cu 3d": 17}, "rms_radius_Å": 1.9, "without_that_electron_it_is_a": "doublet"}}, "attachment": {"adiabatic_electron_affinity": {"eV": {"ωB97M-V": -0.06, "PBE0-D3(BJ)": 0.06, "r²SCAN-D4": 0.05, "B2GP-PLYP-D3(BJ)": -0.18}, "agreement": "They disagree on its sign, and span 0.24 eV (400% of ωB97M-V's).", "of_which_eV": {"zero-point": 0.11, "spin–orbit": 0.0}}, "anion's_vertical_detachment_energy": {"eV": {"ωB97M-V": 1.06, "PBE0-D3(BJ)": 1.13, "r²SCAN-D4": 1.07, "B2GP-PLYP-D3(BJ)": 0.91}, "agreement": "They agree on its sign, and span 0.22 eV (21% of ωB97M-V's).", "of_which_eV": {"spin–orbit": 0.0}}, "the_extra_electron's_orbital_in_the_relaxed_anion_in_ωB97M-V": {"percent_on": {"C 2p": 66, "N 2p": 11, "Cu 3d": 5, "beyond the free atoms' filled and partly filled shells": 6}, "rms_radius_Å": 2.1, "without_that_electron_it_is_a": "singlet"}, "notes": ["At the neutral's structure, CuCp(CNMe)⁻ isn't bound in these calculations, so no vertical affinity is given.", "In ωB97M-V the anion lies above the neutral and a free electron, so it's at best metastable.", "With its dipole of 6.9 D in ωB97M-V, the neutral probably does hold an electron at its own structure, in a diffuse orbital, by up to a few tenths of an eV."]}, "breaking": {"a_threshold_is": "The least energy that an electron has to bring, for two parts at rest in their lowest forms. An ion can appear later than that, since no barrier or rate of breaking is calculated, and attachment happens only at the molecule's resonances, which aren't calculated either. A negative threshold means that the step gives out energy. To break a bond into neutrals or an ion pair, an electron usually has to excite the molecule first, which can take several eV more than the energy given. Only the breaks that are listed were calculated, and another, such as one within a ligand or the loss of H2 or HX, may need less.", "breaks": [{"parts": [{"species": "Cu(CNMe)", "name": "(methyl isocyanide)copper", "spins": {"Cu(CNMe)": "doublet", "Cu(CNMe)⁺": "singlet", "Cu(CNMe)⁻": "singlet"}, "in_ωB97M-V_eV": {"adiabatic ionisation energy": 5.34, "adiabatic electron affinity, to Cu(CNMe)⁻ (as loosely held pieces)": 0.89}, "notes": ["Cu(CNMe)⁻ has 1 stretched or broken Cu–C bond (6.15 Å). Without the long bond, its pieces are Cu (Hirshfeld charge -0.84) and C2H3N (Hirshfeld charge -0.16).", "In the search's def2-SVP, the lowest form with the neutral's bonds is a singlet 0.3 eV higher, which may not be a minimum."]}, {"species": "Cp", "name": "cyclopentadienyl radical", "spins": {"Cp": "doublet", "Cp⁺": "triplet", "Cp⁻": "singlet"}, "in_ωB97M-V_eV": {"adiabatic ionisation energy": 8.32, "adiabatic electron affinity": 1.78}}], "thresholds": [{"bond dissociation energy at 0 K": "CuCp(CNMe) → Cu(CNMe) + Cp", "eV": {"ωB97M-V": 3.73, "PBE0-D3(BJ)": 3.66, "r²SCAN-D4": 3.79, "B2GP-PLYP-D3(BJ)": 3.95}, "agreement": "They agree on its sign, and span 0.29 eV (8% of ωB97M-V's).", "of_which_eV": {"zero-point": -0.17, "spin–orbit": 0.0}}, {"dissociative ionisation": "e⁻ + CuCp(CNMe) → Cu(CNMe)⁺ + Cp + 2 e⁻", "eV": {"ωB97M-V": 9.07, "PBE0-D3(BJ)": 9.17, "r²SCAN-D4": 9.61, "B2GP-PLYP-D3(BJ)": 9.38}, "agreement": "They agree on its sign, and span 0.54 eV (6% of ωB97M-V's).", "of_which_eV": {"zero-point": -0.14, "spin–orbit": 0.0}, "dissociation_energy_of_CuCp(CNMe)⁺_into_these_in_ωB97M-V_eV": 2.15}, {"dissociative ionisation": "e⁻ + CuCp(CNMe) → Cu(CNMe) + Cp⁺ + 2 e⁻", "eV": {"ωB97M-V": 12.05, "PBE0-D3(BJ)": 11.91, "r²SCAN-D4": 11.98, "B2GP-PLYP-D3(BJ)": 12.14}, "agreement": "They agree on its sign, and span 0.23 eV (2% of ωB97M-V's).", "of_which_eV": {"zero-point": -0.09, "spin–orbit": 0.0}, "dissociation_energy_of_CuCp(CNMe)⁺_into_these_in_ωB97M-V_eV": 5.13}, {"dissociative attachment": "e⁻ + CuCp(CNMe) → Cu(CNMe)⁻ (as loosely held pieces) + Cp", "eV": {"ωB97M-V": 2.84, "PBE0-D3(BJ)": 2.86, "r²SCAN-D4": 3.2, "B2GP-PLYP-D3(BJ)": 3.2}, "agreement": "They agree on its sign, and span 0.36 eV (13% of ωB97M-V's).", "of_which_eV": {"zero-point": -0.2, "spin–orbit": 0.0}, "dissociation_energy_of_CuCp(CNMe)⁻_into_these_in_ωB97M-V_eV": 2.78}, {"dissociative attachment": "e⁻ + CuCp(CNMe) → Cu(CNMe) + Cp⁻", "eV": {"ωB97M-V": 1.95, "PBE0-D3(BJ)": 1.93, "r²SCAN-D4": 2.1, "B2GP-PLYP-D3(BJ)": 2.11}, "agreement": "They agree on its sign, and span 0.18 eV (9% of ωB97M-V's).", "of_which_eV": {"zero-point": -0.17, "spin–orbit": 0.0}, "dissociation_energy_of_CuCp(CNMe)⁻_into_these_in_ωB97M-V_eV": 1.89}, {"ion pair": "e⁻ + CuCp(CNMe) → Cu(CNMe)⁺ + Cp⁻ + e⁻", "eV": {"ωB97M-V": 7.29, "PBE0-D3(BJ)": 7.44, "r²SCAN-D4": 7.92, "B2GP-PLYP-D3(BJ)": 7.55}, "agreement": "They agree on its sign, and span 0.63 eV (9% of ωB97M-V's).", "of_which_eV": {"zero-point": -0.14, "spin–orbit": 0.0}}]}, {"parts": [{"species": "CuCp", "name": "(cyclopentadienyl)copper", "spins": {"CuCp": "singlet", "CuCp⁺": "doublet", "CuCp⁻": "doublet"}, "in_ωB97M-V_eV": {"adiabatic ionisation energy": 7.52, "adiabatic electron affinity": 0.72}}, {"species": "CNMe", "name": "methyl isocyanide", "spins": {"CNMe": "singlet", "CNMe⁺": "doublet", "CNMe⁻": "doublet"}, "in_ωB97M-V_eV": {"adiabatic ionisation energy": 11.43, "adiabatic electron affinity, to CNMe⁻ (as loosely held pieces)": -0.23}, "notes": ["CNMe⁻ has 1 stretched or broken N–C bond (3.40 Å). Without the long bond, its pieces are CN (Hirshfeld charge -0.92) and CH3 (Hirshfeld charge -0.08).", "In the search's def2-SVP, the lowest form with the neutral's bonds is a doublet 0.9 eV higher, which may not be a minimum."]}], "thresholds": [{"bond dissociation energy at 0 K": "CuCp(CNMe) → CuCp + CNMe", "eV": {"ωB97M-V": 2.01, "PBE0-D3(BJ)": 2.27, "r²SCAN-D4": 2.71, "B2GP-PLYP-D3(BJ)": 2.37}, "agreement": "They agree on its sign, and span 0.70 eV (35% of ωB97M-V's).", "of_which_eV": {"zero-point": -0.08, "spin–orbit": 0.0}}, {"dissociative ionisation": "e⁻ + CuCp(CNMe) → CuCp⁺ + CNMe + 2 e⁻", "eV": {"ωB97M-V": 9.52, "PBE0-D3(BJ)": 9.7, "r²SCAN-D4": 10.05, "B2GP-PLYP-D3(BJ)": 9.97}, "agreement": "They agree on its sign, and span 0.53 eV (6% of ωB97M-V's).", "of_which_eV": {"zero-point": -0.15, "spin–orbit": 0.0}, "dissociation_energy_of_CuCp(CNMe)⁺_into_these_in_ωB97M-V_eV": 2.6}, {"dissociative ionisation": "e⁻ + CuCp(CNMe) → CuCp + CNMe⁺ + 2 e⁻", "eV": {"ωB97M-V": 13.44, "PBE0-D3(BJ)": 13.45, "r²SCAN-D4": 13.77, "B2GP-PLYP-D3(BJ)": 13.64}, "agreement": "They agree on its sign, and span 0.33 eV (2% of ωB97M-V's).", "of_which_eV": {"zero-point": -0.08, "spin–orbit": 0.0}, "dissociation_energy_of_CuCp(CNMe)⁺_into_these_in_ωB97M-V_eV": 6.52}, {"dissociative attachment": "e⁻ + CuCp(CNMe) → CuCp⁻ + CNMe", "eV": {"ωB97M-V": 1.29, "PBE0-D3(BJ)": 1.39, "r²SCAN-D4": 1.64, "B2GP-PLYP-D3(BJ)": 1.58}, "agreement": "They agree on its sign, and span 0.35 eV (27% of ωB97M-V's).", "of_which_eV": {"zero-point": -0.13, "spin–orbit": 0.0}, "dissociation_energy_of_CuCp(CNMe)⁻_into_these_in_ωB97M-V_eV": 1.23}, {"dissociative attachment": "e⁻ + CuCp(CNMe) → CuCp + CNMe⁻ (as loosely held pieces)", "eV": {"ωB97M-V": 2.24, "PBE0-D3(BJ)": 2.58, "r²SCAN-D4": 2.8, "B2GP-PLYP-D3(BJ)": 2.54}, "agreement": "They agree on its sign, and span 0.56 eV (25% of ωB97M-V's).", "of_which_eV": {"zero-point": -0.34, "spin–orbit": 0.0}, "dissociation_energy_of_CuCp(CNMe)⁻_into_these_in_ωB97M-V_eV": 2.18}, {"ion pair": "e⁻ + CuCp(CNMe) → CuCp⁺ + CNMe⁻ (as loosely held pieces) + e⁻", "eV": {"ωB97M-V": 9.76, "PBE0-D3(BJ)": 10.02, "r²SCAN-D4": 10.14, "B2GP-PLYP-D3(BJ)": 10.14}, "agreement": "They agree on its sign, and span 0.38 eV (4% of ωB97M-V's).", "of_which_eV": {"zero-point": -0.4, "spin–orbit": 0.0}}]}], "notes": ["In ωB97M-V the lowest dissociative ionisation here is e⁻ + CuCp(CNMe) → Cu(CNMe)⁺ + Cp + 2 e⁻, at 9.07 eV. It's the lowest in the other methods too.", "In ωB97M-V the lowest dissociative attachment here is e⁻ + CuCp(CNMe) → CuCp⁻ + CNMe, at 1.29 eV. It's the lowest in the other methods too."]}, "structures": [{"species": "CuCp(CNMe)", "spin": "singlet", "in_ωB97X-D3(BJ)": {"parts": [{"part": "Cu", "count": 1, "Hirshfeld_charge_e": 0.34}, {"part": "Cp", "count": 1, "distances_Å": {"Cu–C": [2.216, 2.217, 2.217, 2.217, 2.217]}, "Hirshfeld_charge_e": -0.43}, {"part": "CNMe", "count": 1, "distances_Å": {"Cu–C": 1.833}, "Hirshfeld_charge_e": 0.09}], "angles_degrees": {"C–Cu–Cp": [180]}, "zero_point_energy_eV": 3.58, "atoms_Å": "Cu 0.000 0.000 0.000; C -1.858 1.126 -0.443; C -1.644 1.129 0.967; C -0.413 1.801 1.224; C 0.134 2.213 -0.026; C -0.759 1.796 -1.056; H -2.721 0.704 -0.959; H -2.315 0.711 1.718; H 0.022 1.987 2.207; H 1.061 2.769 -0.168; H -0.634 1.977 -2.125; C 0.897 -1.593 -0.133; N 1.464 -2.602 -0.218; C 2.158 -3.836 -0.323; H 3.241 -3.657 -0.259; H 1.924 -4.310 -1.287; H 1.851 -4.503 0.495"}}, {"species": "CuCp(CNMe)⁺", "spin": "doublet", "⟨S²⟩_in_ωB97M-V": 0.76, "starts_relaxed": {"by the learned potential": 30, "by DFT": 2}, "in_ωB97X-D3(BJ)": {"parts": [{"part": "Cu", "count": 1, "Hirshfeld_charge_e": 0.47, "Hirshfeld_spin": 0.21}, {"part": "Cp", "count": 1, "distances_Å": {"Cu–C": [2.245, 2.251, 2.259, 2.269, 2.28]}, "Hirshfeld_charge_e": 0.26, "Hirshfeld_spin": 0.77}, {"part": "CNMe", "count": 1, "distances_Å": {"Cu–C": 1.916}, "Hirshfeld_charge_e": 0.27, "Hirshfeld_spin": 0.02}], "angles_degrees": {"C–Cu–Cp": [178]}, "zero_point_energy_eV": 3.505, "atoms_Å": "Cu 0.000 0.000 0.000; C -1.917 1.142 -0.468; C -1.680 1.138 0.975; C -0.460 1.828 1.244; C 0.061 2.244 0.009; C -0.863 1.811 -1.061; H -2.785 0.710 -0.968; H -2.343 0.696 1.722; H -0.031 2.017 2.228; H 0.979 2.814 -0.147; H -0.730 2.013 -2.125; C 0.915 -1.679 -0.133; N 1.463 -2.686 -0.215; C 2.145 -3.938 -0.318; H 3.222 -3.765 -0.192; H 1.943 -4.372 -1.306; H 1.775 -4.607 0.471"}}, {"species": "CuCp(CNMe)⁻", "spin": "doublet", "⟨S²⟩_in_ωB97M-V": 0.76, "starts_relaxed": {"by the learned potential": 26, "by DFT": 3}, "in_ωB97X-D3(BJ)": {"parts": [{"part": "Cu", "count": 1, "Hirshfeld_charge_e": 0.29, "Hirshfeld_spin": 0.14}, {"part": "Cp", "count": 1, "distances_Å": {"Cu–C": [2.123, 2.236, 2.55, 2.708, 2.873]}, "Hirshfeld_charge_e": -0.7, "Hirshfeld_spin": 0.03}, {"part": "CNMe", "count": 1, "distances_Å": {"Cu–C": 1.868}, "Hirshfeld_charge_e": -0.59, "Hirshfeld_spin": 0.83}], "angles_degrees": {"C–Cu–Cp": [155]}, "zero_point_energy_eV": 3.467, "atoms_Å": "Cu 0.000 0.000 0.000; C -1.879 1.192 -0.226; C -1.835 1.648 1.118; C -0.702 2.480 1.268; C -0.027 2.550 0.027; C -0.754 1.761 -0.917; H -2.673 0.595 -0.680; H -2.538 1.370 1.908; H -0.368 2.942 2.201; H 0.885 3.113 -0.183; H -0.566 1.708 -1.992; C 1.010 -1.464 0.574; N 1.649 -2.519 0.638; C 1.877 -3.390 -0.527; H 2.962 -3.507 -0.696; H 1.410 -2.983 -1.446; H 1.462 -4.394 -0.326"}}], "notes_on_the_results": {"doubts": ["ωB97M-V lies 0.30 eV outside the other functionals' range for e⁻ + CuCp(CNMe) → CuCp + CNMe⁻ (as loosely held pieces), so the main value is unsure. In smaller compounds of transition metals where it did so, CCSD(T) usually lay towards the others.", "CuCp⁻ keeps 1 imaginary mode, of up to 67i cm⁻¹, which pushing the atoms that way didn't remove."]}, "run_times": ["ωB97X-D3(BJ) relaxations of a neutral species, with its vibrations, and its single points in four functionals and with spin–orbit coupling, and its ions at that structure, its Hartree–Fock orbitals and its dipole in small fields, in PySCF, 2 runs (11 to 17 atoms): 721 to 1,094 s each on 8 vCPUs (AMD EPYC).", "search over the ions' shapes, conformers and spins, with the learned potential OrbMol-v2, 5 runs (6 to 17 atoms): 18 to 111 s each on 4 vCPUs (AMD EPYC, Intel Xeon).", "ωB97X-D3(BJ) relaxations of a cation, with its vibrations, and its single points in four functionals and with spin–orbit coupling, in PySCF, 2 runs (11 to 17 atoms): 880 to 1,326 s each on 8 vCPUs (AMD EPYC).", "ωB97X-D3(BJ) relaxations of an anion, with its vibrations, and its single points in four functionals and with spin–orbit coupling, in PySCF, 2 runs (11 to 17 atoms): 577 to 3,289 s each on 8 vCPUs (AMD EPYC).", "search over shapes, conformers and spins, with the learned potential OrbMol-v2 (7 atoms): 22 s on 4 vCPUs (AMD EPYC).", "ωB97X-D3(BJ) relaxations of a neutral species, with its vibrations, and its single points in four functionals and with spin–orbit coupling, and its ions at that structure, its Hartree–Fock orbitals and its dipole in small fields, in PySCF, 3 runs (6 to 10 atoms): 98 to 519 s each on 4 vCPUs (AMD EPYC).", "ωB97X-D3(BJ) relaxations of a cation, with its vibrations, and its single points in four functionals and with spin–orbit coupling, in PySCF, 3 runs (6 to 10 atoms): 166 to 537 s each on 4 vCPUs (AMD EPYC).", "ωB97X-D3(BJ) relaxations of an anion, with its vibrations, and its single points in four functionals and with spin–orbit coupling, in PySCF, 3 runs (6 to 10 atoms): 338 to 817 s each on 4 vCPUs (AMD EPYC)."]}